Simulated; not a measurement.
{"formula": "RbAuGeS3", "space_group": "C2/m", "property": "effective masses", "method": {"name": "r²SCAN+rVV10 without spin–orbit coupling or phonons, as the bare bands' conductivity masses, averaged over each edge's carriers at 300 K", "program": "The DFT code and BoltzTraP2 26.3.1", "known_error": "In our tests against HSE06 with spin–orbit coupling, r²SCAN's mean masses were 8% off for the electrons of 12 semiconductors and 13% off for the holes of nine, which were mostly too light."}, "notes": ["A carrier's mass is the harmonic mean over directions.", "The distance to the next band is the least at one k-point, among the states within 0.1 eV of the edge.", "Spin–orbit coupling on its heavy atoms can change the masses markedly.", "Coordinates of k are in the reciprocal axes of the conventional cell.", "The remaining notes are on the crystal's structure and ground state.", "The gap in r²SCAN+rVV10 is typically 20 to 30% too narrow, by our tests."], "values": {"electron_mass_mₑ": 0.55, "electron_masses_by_direction_mₑ": {"along b": 0.25, "along c": 1.1, "normal to the bc plane": 1.6}, "electron_density_of_states_mass_mₑ": 0.72, "effective_density_of_conduction_states_at_300_K_per_cm3": 1.5e+19, "conduction_bottom_at": "zone-boundary point k = (0, 0, 0.5)", "distance_to_the_next_conduction_band_eV": 0.31, "hole_mass_mₑ": 1.2, "hole_masses_by_direction_mₑ": {"along b": 0.75, "at 11° from a": 1.3, "at 11° from the normal to the ab plane": 2.6}, "hole_density_of_states_mass_mₑ": 1.4, "effective_density_of_valence_states_at_300_K_per_cm3": 4.2e+19, "valence_top_at": "Γ", "distance_to_the_next_valence_band_eV": 0.08}, "structure": {"cell": {"a": 12.872, "b": 7.139, "c": 7.715, "beta": 111.9}, "sites": [["Rb", "4i", 0.1542, 0, 0.7361], ["Au", "4g", 0, 0.2306, 0], ["Ge", "4i", 0.429, 0, 0.6163], ["S", "4i", 0.3832, 0, 0.3019], ["S", "8j", 0.127, 0.2353, 0.3029]], "relaxed_in": "r²SCAN+rVV10", "starting_structure": "a calculated one from the Alexandria database"}, "ground_state": {"method": "r²SCAN+rVV10", "program": "dft", "energy_above_hull_meV_per_atom": 7, "magnetic_order": "none"}, "run_times": {"this_property": ["r²SCAN+rVV10 single point with band energies, 6 runs (12 atoms, 30 k-points): from 6 s (bands at 55 k-points) to 23 s (bands at 320 k-points) on 16 vCPUs, summing to 88 s.", "BoltzTraP2, band interpolation and Boltzmann transport (12 atoms, 5 bands, 782 irreducible k-points): 42 s on 4 vCPUs (Intel Xeon).", "Together these used 26 vCPU-minutes."]}}